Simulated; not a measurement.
{"formula": "CsRbAs2P", "space_group": "Fmmm", "property": "orbital make-up of the electronic states", "method": {"name": "r²SCAN+rVV10, with Löwdin's projections of the states", "program": "our DFT code", "known_error": "In our tests on 61 crystals, our DFT code and VASP agreed within 0.05 eV on a centre and 1 point on a share nine times in ten, but another choice of orbitals often changes a share by 10 to 60% of itself, and typically moves a centre by 0.1 eV, or by 0.3 for an early metal's d and 0.7 for a metal's p."}, "notes": ["Our DFT code projects the states on free atoms' orbitals, made orthogonal by Löwdin's method, and our own script averages over energy, so counts and shares are approximate.", "A shell's centre is the mean energy of the middle 80% of its filled states, over all its element's atoms, and its marks are the means around their 10% and 90% points. Its count includes its share of the bonds, so a formally empty shell has one too.", "Energies are from the valence-band top, and states are counted down to −17 eV. A shell may have gaps between its marks, so its centre is a mean and needn't be a level. Weight in a distant band can pull a mark far out, and the centre too.", "The shares of the highest filled and the lowest empty state are means over any states that are degenerate with them. Those within 0.3 eV can differ, since a flatter band nearby can outweigh that state.", "The rest of the states lies in shells that aren't named, such as most elements' outer s, or in no orbital, as between the atoms. Most metals' empty p shells aren't projected on, so their neighbours' counts and shares take in part of that weight.", "The empty d shell of Cs isn't projected on, so the other atoms' shares take in part of that weight.", "These states are calculated without spin–orbit coupling, which would split Cs 5p and Rb 4p."], "caution": "The crystal's structure or ground state is in some doubt; see the notes after the results.", "structure": {"cell": {"a": 8.833, "b": 10.144, "c": 15.893}, "sites": [["Cs", "8f", 0.25, 0.25, 0.25], ["Rb", "8h", 0, 0.237, 0], ["As", "16n", 0.2247, 0, 0.4247], ["P", "8i", 0, 0, 0.355]], "relaxed_in": "r²SCAN+rVV10", "starting_structure": "a calculated one from the Open Quantum Materials Database"}, "values": {"filled_shells": {"Cs 5p": {"electrons_per_atom": 6.0, "centre_eV": -9.66, "lower_mark_eV": -10.0, "upper_mark_eV": -9.4}, "Rb 4p": {"electrons_per_atom": 6.0, "centre_eV": -11.84, "lower_mark_eV": -12.2, "upper_mark_eV": -11.7}, "As 4s": {"electrons_per_atom": 1.7, "centre_eV": -10.84, "lower_mark_eV": -13.7, "upper_mark_eV": -5.5}, "As 4p": {"electrons_per_atom": 3.7, "centre_eV": -2.99, "lower_mark_eV": -8.2, "upper_mark_eV": -0.6}, "P 3p": {"electrons_per_atom": 3.8, "centre_eV": -3.09, "lower_mark_eV": -8.4, "upper_mark_eV": -0.8}}, "shares_within_0.3_eV_of_the_valence_band_top_percent": {"As 4p": 71, "P 3p": 22, "the rest": 8}, "shares_within_0.3_eV_of_the_conduction_band_bottom_percent": {"As 4p": 53, "P 3p": 17, "As 4s": 7, "the rest": 23}, "shares_of_the_highest_filled_state_percent": {"As 4p": 96, "the rest": 4}, "shares_of_the_lowest_empty_state_percent": {"As 4p": 47, "As 4s": 14, "P 3p": 8, "the rest": 31}}, "ground_state": {"method": "r²SCAN+rVV10", "program": "our DFT code", "energy_above_hull_meV_per_atom": 19, "magnetic_order": "none"}, "notes_on_the_results": {"notes": ["The highest energy at which Cs 5p holds most of the states is −9.33 eV, with no empty range between that and the next filled states. The highest energy at which Rb 4p holds most of the states is −11.48 eV, and the next band begins 0.90 eV above that.", "The remaining notes are on the crystal's structure and ground state.", "At its size, the gap in r²SCAN+rVV10 is typically 20 to 40% too narrow, by our tests, and can be under half the real one."]}, "run_times": {"this_property": ["Our DFT code, r²SCAN+rVV10 single point with density of states (10 atoms, 5×5×5 k-mesh, 9×9×9 k-mesh for the density of states): 42 s on 16 vCPUs (Intel Xeon)."]}}